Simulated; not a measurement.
{"formula": "ZnTaO3", "space_group": "P-1", "property": "large polarons", "method": {"name": "r²SCAN, by Fröhlich's model and Feynman's solution of it, from the band masses, the Born charges and the vibrations at Γ", "program": "dft", "known_error": "In our tests on six simple semiconductors and halides, the electrons' coupling lay within 20% of the value that follows from measurements in five (listed by Devreese, arXiv:cond-mat/0004497) and was half of it in CuCl (whose measured phonon we took from memory), and holes, edges of d or f bands and compounds of Pb, Bi or Po weren't tested."}, "notes": ["Spin–orbit coupling is left out. Where an edge is made of the levels of Ta, other than s levels, it can change that carrier's mass severalfold, and the other values change with the mass.", "Masses are in electron masses, at the polar phonons' energy from each band edge, and α is the Fröhlich coupling. The model leaves out short-range forces, which can trap a carrier whatever its α.", "Here k is in the reciprocal vectors of the cell that is given.", "The remaining notes are on the crystal's structure and ground state.", "The gap of an oxide of Zn, Cd, In or tetravalent Sn in r²SCAN is often half the real one."], "structure": {"cell": {"a": 3.841, "b": 3.895, "c": 9.362, "alpha": 89.49, "beta": 78.11, "gamma": 87.16}, "sites": [["Zn", "2i", 0.223, 0.2854, 0.0046], ["Ta", "2i", 0.3246, 0.9655, 0.3519], ["O", "2i", 0.2027, 0.0055, 0.5926], ["O", "2i", 0.3285, 0.4876, 0.3537], ["O", "2i", 0.4244, 0.9919, 0.1449]], "relaxed_in": "r²SCAN", "starting_structure": "a calculated one from the Alexandria database"}, "values": {"electron_frohlich_coupling": 1.86, "electron_polaron_binding_meV": 132, "electron_polaron_mass_m_e": 0.87, "hole_frohlich_coupling": 2.83, "hole_polaron_binding_meV": 198, "hole_polaron_mass_m_e": 2.5, "mean_longitudinal_polar_phonon_meV": 69}, "ground_state": {"method": "r²SCAN", "program": "dft", "energy_above_hull_meV_per_atom": 122, "magnetic_order": "none"}, "notes_on_the_results": {"notes": ["ε∞ is 5.41 and ε₀ is 26.9, and 1/ε∞ − 1/ε₀, as a mean over directions, is 0.148. The longitudinal polar modes that screen most lie between 36 and 101 meV.", "Electrons, at Γ: the conductivity mass is 0.53, and α uses ⟨√m⟩² = 0.72. Summed over the polar modes, α is 1.86, and with a mean phonon of 69 meV the length √(ħ/2mω) is 8.7 Å. The polaron is bound by 132 meV, and its mass is 0.87. With the band's anisotropy, the coupling adds to the polaron's mass, to first order, as α = 2.54 would in a round band. By direction and band, the masses run from about 0.30 to 20 or more, so one mass stands for them only roughly. Another valley at a point near k = (0.46, −0.11, 0.18), 0.11 eV further from the gap, is left out.", "Holes, at the zone-boundary point k = (0, 0.5, −0.5): the conductivity mass is 0.99, and α uses ⟨√m⟩² = 1.6. Summed over the polar modes, α is 2.83, and with a mean phonon of 67 meV the length √(ħ/2mω) is 5.9 Å. That is only a few atomic spacings, so the model's values are rough, and the carrier may well trap itself and hop. The polaron is bound by 198 meV, and its mass is 2.5. With the band's anisotropy, the coupling adds to the polaron's mass, to first order, as α = 4.38 would in a round band. By direction and band, the masses run from about 0.35 to 11 or more, so one mass stands for them only roughly. The band is no ellipsoid, and by a rough estimate its warping could change the polaron's mass by a tenth to a fifth.", "Each band within 0.12 eV of an edge is calculated out to 0.4 Å⁻¹ from it, and interpolated smoothly between the calculated directions. The conductivity mass is from the carriers' mean squared speed in those bands, by Boltzmann's weights. Their kT is set to two fifths of the phonons' energy, so that a parabolic band's current would be carried at that energy.", "For the coupling and the range of masses, a band is taken as a parabola in each direction, which understates α and the polaron's mass where it flattens further out. Where it doesn't reach the phonons' energy, the parabola is fitted where it comes nearest to that, and is rough. In the coupling, a split-off band counts by its Boltzmann factor at 300 K, or is left out if it's over 0.04 eV away and flat in some direction. A polaron's mass is the conductivity mass times the factor that Feynman's whole solution gives for the ellipsoid that best fits its band."]}, "run_times": {"this_property": ["r²SCAN DFPT Γ-point phonons, permittivity and Born charges with their ground state (10 atoms, 112 k-points, further k-points of its own for the field's response): 37 s on 16 vCPUs (AMD EPYC).", "r²SCAN single point with band energies, 2 runs (10 atoms, 72 k-points, bands at 189 k-points): 11 s each on 16 vCPUs (AMD EPYC).", "r²SCAN single point with band energies, 4 runs (10 atoms, 72 k-points): from 9 s (bands at 15 k-points) to 36 s (bands at 380 k-points) on 4 vCPUs, summing to 65 s.", "Together these used 20 vCPU-minutes."]}}